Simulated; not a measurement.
{"formula": "ScPt2Sn", "space_group": "Fm-3m", "property": "surface energy and work function", "of": {"face": "(1 1 0)", "termination": "ScPt2Sn, with ScPt2Sn at 2.32 Å beneath it as cut"}, "method": {"name": "r²SCAN on a slab", "program": "dft", "known_error": "In our r²SCAN tests, work functions were 0.2 eV too low on average and up to 0.7 (37 faces of 16 crystals), and five elements' mean surface energies within 21% of measurement; compounds' are untested."}, "notes": ["The surface stress is rough: in our test on one face of a metal, it went from 0.8 to 1.9 N/m with the mesh and the thickness.", "The cut breaks 13.1 Pt–Pt (3.28 Å), 13.1 Pt–Sn (2.84 Å), 13.1 Sc–Pt (2.84 Å) and 13.1 Sc–Sn (3.28 Å) bonds per nm², for the two new faces together.", "The slab is bare and stoichiometric. A learned potential (PET-OMat) chose its cut and starting positions, from which r²SCAN relaxed it, with its middle held. A reconstruction may have been missed, and no other thickness was tried.", "The values leave out spin–orbit coupling.", "The remaining notes are on the crystal's structure and ground state.", "A real form can lie above another if it is made at high pressure or temperature. DFT can also misrank two forms, as r²SCAN puts rutile above anatase, and hcp Co above bcc."], "caution": "The crystal's structure or ground state is in some doubt; see the notes after the results.", "structure": {"cell": {"a": 6.569}, "sites": [["Sc", "4a", 0, 0, 0], ["Pt", "8c", 0.25, 0.25, 0.25], ["Sn", "4b", 0.5, 0.5, 0.5]], "relaxed_in": "r²SCAN", "starting_structure": "a measured one from the Crystallography Open Database", "slab": {"atoms": 28, "thickness_A": 16.3, "surface_cell": {"a": 4.65, "b": 6.57, "gamma": 90.0}}}, "values": {"surface_energy_J_per_m2": 1.0, "work_function_eV": 4.15, "tensile_surface_stress_averaged_over_directions_N_per_m": 2.6, "outer_atoms_move_out_from_slab_middle_A": {"Sc": -0.02, "Pt": -0.19, "Sn": 0.12}}, "ground_state": {"method": "r²SCAN", "program": "dft", "energy_above_hull_meV_per_atom": 97, "magnetic_order": "none"}, "notes_on_the_results": {"notes": ["The remaining notes are on the crystal's structure and ground state.", "Another structure of this formula, one built by analogy with a form of YPt₂Sn, in space group P6_3/mmc, lies 81 meV per atom below the crystal."]}, "run_times": {"this_property": ["The learned potential PET-OMat, first guess at the structure, which DFT may not use (4 atoms): 8 s on 4 vCPUs (AMD EPYC).", "The learned potential PET-OMat, screening and relaxations of candidate slabs, 3 runs (at most 112 atoms): from 51 s (1 face) to 1.9 min (8 faces) on 16 vCPUs (AMD EPYC), summing to 3.6 min.", "r²SCAN relaxation in a fixed cell, 3 runs (cell with vacuum): from 28 s (20 atoms, 64 k-points, 6 steps) to 41 s (32 atoms, 40 k-points, 6 steps) on 16 vCPUs (AMD EPYC), summing to 99 s.", "r²SCAN single point, 4 runs: from 29 s (32 atoms, 84 k-points, cell with vacuum) to 33 s (28 atoms, 108 k-points, cell with vacuum) on 16 vCPUs (AMD EPYC), summing to 2.0 min.", "r²SCAN single point, 2 runs (4 atoms): 28 s (2,880 k-points) and 62 s (3,024 k-points) on 4 vCPUs (AMD EPYC).", "Together these used 2.1 vCPU-hours.", "These runs were for 3 cuts of its faces together."]}}